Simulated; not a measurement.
{"formula": "MgCd3O4", "space_group": "P-43m", "property": "point defect", "of": {"defect": "Li on Mg's site"}, "method": {"name": "DD-RSH-CAM supercell at one k-point, with the atoms held where r²SCAN left them after a search in PBEsol, and corrected for its size", "program": "VASP 6.6.1, with our DFT code for the band gap and the permittivities, and pydefect 0.10.1 for the correction", "known_error": "Four deep acceptors' levels were 0.4 to 1.2 eV deeper than measured."}, "notes": ["VASP then ran DD-RSH-CAM on four of the defect's structures and on the perfect cell, with the atoms held. Those are the states that were stable in r²SCAN or might become so, and the hybrid hasn't tested any other charge. The valence-band top is the perfect cell's highest level, moved by r²SCAN's step from its k-point to the true top, and the gap of 2.8 eV is DD-RSH-CAM's by our DFT code. DD-RSH-CAM's share of exact exchange falls from 100% at short range to 21% at long range, which is the inverse of the crystal's electronic permittivity, and is half way between at 0.4 Å.", "This Li has no valence electron left to give once the defect's charge is −1, so at +1 the further holes are on the host's atoms. Only the nearest neighbours are listed, so longer bonds may be left out.", "The remaining notes are on the crystal's structure and ground state.", "The gap of an oxide of Zn, Cd, In or tetravalent Sn in r²SCAN is often half the real one."], "caution": "Some of these results are doubtful; see the notes after them.", "values": {"host_band_gap_eV": 2.77, "stable_charges": [1, 0, -1], "transition_levels": [{"charges": "+1/0", "above_valence_band_eV": 1.46, "below_conduction_band_eV": 1.31}, {"charges": "0/-1", "above_valence_band_eV": 1.47, "below_conduction_band_eV": 1.3}]}, "structure": {"cell": {"a": 4.938}, "sites": [["Mg", "1a", 0, 0, 0], ["Cd", "3c", 0, 0.5, 0.5], ["O", "4e", 0.2315, 0.2315, 0.2315]], "relaxed_in": "r²SCAN", "starting_structure": "a calculated one from the Alexandria database"}, "ground_state": {"method": "r²SCAN", "program": "our DFT code", "energy_above_hull_meV_per_atom": 110, "magnetic_order": "none"}, "notes_on_the_results": {"notes": ["Charges from +3 to −1 were calculated, in a supercell of 64 atoms whose images lie 9.9 Å apart. There, at one mean-value k-point, away from Γ, VASP relaxed 16 defect structures with PBEsol, and then, with r²SCAN, the best at each charge that the defect held. A relaxation stops, often at its first step in the second functional, once it is predicted to gain under 4 meV more in the first or 8 meV in the second, and that gain is counted. One that runs out of steps may have up to 50 meV left. The size correction (after Kumagai and Oba) uses a static permittivity of 9.4.", "As the Fermi level rises through the gap, the defect's charge goes from +1 to 0, then −1. (+1/0) lies 1.46 eV above the valence-band top and 1.31 eV below the conduction-band bottom. (0/−1) lies 1.47 eV above the valence-band top and 1.30 eV below the conduction-band bottom.", "Counting from the valence-band top, the study from r²SCAN's energies, in HSE06's gap of 1.8 eV, has (+1/0) at 0.51 eV; (0/−1) at 0.59 eV. That puts (+1/0) 1.32 eV and (0/−1) 1.24 eV below HSE06's conduction-band bottom. That study's energy at a charge of 0 isn't plain r²SCAN's, whose self-interaction tends to spread a carrier. The trapped hole's energy is taken from its orbital, as calculated in the same structure without that carrier.", "At a charge of −1, it has 4 O at 2.00 Å, where Mg had 4 O at 1.98 Å. At a charge of 0, with one unpaired electron and 83% of the atoms' spin on one O, it has 4 O at 1.93 to 2.24 Å, where Mg had 4 O at 1.98 Å. At a charge of +1, it has 4 O at 1.89 to 1.95 Å, where Mg had 4 O at 1.98 Å, and lies 0.4 Å off the site, and 2 O atoms have moved 0.9 Å off their sites, and two O have formed a bond of 1.51 Å.", "At a charge of 0, DD-RSH-CAM leaves a force of 0.9 eV/Å, net of any in the perfect cell, on an atom, so that state might gain up to some tenths of an eV by relaxing. With self-interaction taken out, the study in r²SCAN traps a hole 0.59 eV from the valence-band top, at a charge of 0. Methods can differ by half an eV or more on such a carrier, even on one structure.", "The charge 0 is stable by only 0.01 eV, which is within this method's error, so it may not be stable at all. In our tests on nine oxides of Zn, Cd or main-group metals, DD-RSH-CAM's gap was always wider than the measured one, by 0.7 eV on average. So this gap may be too wide, and levels may lie nearer one edge or both than is given.", "The remaining notes are on the crystal's structure and ground state.", "Another structure of this formula, one built by analogy with a form of CaCd₃O₄, in space group Cmmm, lies 49 meV per atom below the crystal."]}, "run_times": {"this_property": ["Our DFT code, r²SCAN DFPT permittivity and Born charges with their ground state (8 atoms, 256 k-points, further k-points of its own for the field's response): 63 s on 4 vCPUs (AMD EPYC).", "Our DFT code, RPA@r²SCAN dielectric matrix at one q-point with its ground state (8 atoms, 4 k-points, 1,081 empty bands, 150 eV screening cutoff): 8 s on 16 vCPUs (AMD EPYC).", "Our DFT code, DD-RSH-CAM single point (8 atoms, 128 k-points): 19 s on 16 vCPUs (AMD EPYC).", "Our DFT code, DD-RSH-CAM's screened stand-in single point with band energies (8 atoms, 128 k-points, bands at 1 k-point): 29 s on 16 vCPUs (AMD EPYC).", "Our DFT code, r²SCAN single point (8 atoms, 5×5×5 k-mesh): 4 s on 4 vCPUs (AMD EPYC 9R45).", "Our DFT code, HSE06 single point (8 atoms, 128 k-points): 15 s on 16 vCPUs (AMD EPYC).", "Our DFT code, HSE06 single point with band energies (8 atoms, 128 k-points, bands at 1 k-point): 24 s on 16 vCPUs (AMD EPYC).", "Our DFT code, r²SCAN single point with band energies (8 atoms, 256 k-points, bands at 4 k-points): 8 s on 4 vCPUs (AMD EPYC).", "Our DFT code, r²SCAN DFPT Γ-point phonons, permittivity and Born charges with their ground state (8 atoms, 256 k-points, further k-points of its own for the field's response): 47 s on 16 vCPUs (AMD EPYC).", "pydefect, finite-size charge corrections, 22 runs: 2 to 3 s each on 4 vCPUs, summing to 48 s.", "Its runs, timed or not, include those on the perfect crystal, and the semilocal search for the defect's structures."]}}